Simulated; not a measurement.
{"formula": "La2Zn2In", "space_group": "Cmmm", "property": "Bader charges", "method": {"name": "r²SCAN, with Bader's analysis of the density", "program": "our DFT code", "known_error": "In our tests on over 100 crystals, our DFT code's and VASP's mean charges of an element differed by 0.01 e in the median, and by about 0.3 e at most, in perchlorates, where our DFT code's match a calculation with all the electrons."}, "notes": ["A Bader charge is not an oxidation state: in a salt it's usually smaller, and in an alloy it also counts how the atoms share the space.", "Our own script averages the atoms' charges, and gives any maximum of the density on a bond between two like atoms of a non-metal or metalloid to those atoms.", "Electrons between the atoms, as in an electride, count as an atom's unless the density has a maximum there."], "caution": "The crystal's structure or ground state is in some doubt; see the notes after the results.", "values": {"mean_charges_e": {"La": 1.25, "Zn": -0.73, "In": -1.05}, "mean_basin_volumes_Å3": {"La": 25.1, "Zn": 22.6, "In": 34.0}}, "structure": {"cell": {"a": 4.593, "b": 14.288, "c": 3.946}, "sites": [["La", "4i", 0, 0.1225, 0], ["Zn", "4j", 0, 0.2966, 0.5], ["In", "2c", 0.5, 0, 0.5]], "relaxed_in": "r²SCAN", "starting_structure": "a calculated one from the Alexandria database"}, "ground_state": {"method": "r²SCAN", "program": "our DFT code", "energy_above_hull_meV_per_atom": 22, "magnetic_order": "ferromagnetic", "kind_of_order_is_decided_in_this_method": false}, "notes_on_the_results": {"notes": ["The remaining notes are on the crystal's structure and ground state.", "The magnetic order is undecided, since the lowest states are too close to rank with confidence. DFT often gives a metal weak moments that the real one lacks, so this one's may not be real."]}, "run_times": {"this_property": ["Our DFT code, r²SCAN single point with Bader charges (5 atoms, 672 k-points, spin-polarised): 1.8 min on 4 vCPUs (AMD EPYC)."]}}